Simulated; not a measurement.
{"formula": "ZnMnO3", "space_group": "Pnma", "property": "relaxed structure and formation energy", "method": {"name": "r²SCAN+U (U = 1.7 eV on Mn)", "program": "dft", "known_error": "On oxides and halides with a U in our tests, it missed measured formation enthalpies by 0.03 eV per atom and volumes by 1% on average. Its competing phases and elements may have used any of our builds. Put on one zero, their energies agreed within 0.13 meV per atom in nine of ten, but about one magnetic run in fifty ended in another state."}, "notes": ["A learned potential took the relaxation's first steps, and DFT finished it. No distortion of lower symmetry was looked for, except any that an order of spins or orbitals brings, so the crystal may be unstable against one.", "The hull is built from a list of measured and predicted phases of these elements, in the same method. Most of those were relaxed by a learned potential and then loosely by DFT, which in a few left the potential's cell as it was.", "The energies of the metals with a U, and of O₂, F₂ and Cl₂, each have a shift that is fitted to measured formation enthalpies.", "A label such as O1 counts that element's sites, in the structure's order.", "The formation energy is relative to hcp Zn, Mn's fitted energy and O₂'s fitted energy.", "The relaxed crystal is itself among the listed phases, one from the Materials Project.", "In our tests on oxides, the gap in r²SCAN with a U missed measured ones by 0.5 eV on average, and was about as often too wide as too narrow.", "r²SCAN+U can choose the wrong magnetic order, or give one to a crystal that really has none."], "structure": {"cell": {"a": 5.081, "b": 7.271, "c": 4.986}, "sites": [["Zn", "4c", 0.0453, 0.25, 0.4936], ["Mn", "4a", 0, 0, 0], ["O", "4c", 0.4402, 0.25, 0.6175], ["O", "8d", 0.1884, 0.562, 0.684]], "relaxed_in": "r²SCAN+U (U = 1.7 eV on Mn)", "before_relaxation": {"source": "a calculated one from the Materials Project", "space_group": "Pnma", "cell": {"a": 5.188, "b": 7.406, "c": 5.078}, "sites": [["Zn", "4c", 0.0481, 0.25, 0.4912], ["Mn", "4a", 0, 0, 0], ["O", "4c", 0.4379, 0.25, 0.6201], ["O", "8d", 0.1895, 0.5644, 0.6848]]}}, "values": {"formation_energy_eV_per_atom": -1.734, "energy_above_hull_meV_per_atom": 95, "band_gap_eV": 1.14, "gap_is_direct": false, "least_direct_gap_eV": 1.23, "density_g_per_cm3": 6.07, "volume_Å3_per_atom": 9.21, "magnetic_order": "antiferromagnetic", "kind_of_order_is_decided_in_this_method": true, "net_moment_μB_per_formula_unit": 0.0, "dimensions_of_bonding": 3, "is_polar": false, "nearest_neighbours_Å": {"Mn–O": 1.88, "Zn–O": 2.01}, "neighbours": {"Zn": "8 O (4 at 2.01 to 2.10 and 4 at 2.47 to 2.56 Å)", "Mn": "6 O (2 at 1.88, 2 at 1.90 and 2 at 1.93 Å) [MnO₆ octahedron, angles 87 to 93°]", "O1": "2 Mn at 1.93 Å and 2 Zn at 2.01 and 2.10 Å", "O2": "2 Mn at 1.88 and 1.90 Å and 3 Zn (1 at 2.02, 1 at 2.47 and 1 at 2.56 Å)"}, "shortest_distances_of_other_pairs_Å": {"Zn–Mn": 2.94, "Zn–Zn": 3.51, "Mn–Mn": 3.56}, "lowest_mixture_of_other_formulas": [{"formula": "Zn2Mn3O8", "space_group": "Pmn2_1", "share_of_atoms": 0.65, "formation_energy_eV_per_atom": -1.84, "structure_is_by_analogy": true}, {"formula": "Zn2MnO4", "space_group": "P4_322", "share_of_atoms": 0.35, "formation_energy_eV_per_atom": -1.81, "structure_is_by_analogy": true}], "energy_above_that_mixture_meV_per_atom": 95}, "notes_on_the_results": {"notes": ["Through its 8 O, Zn shares faces with 2 Mn, edges with 4 Zn and 4 Mn, and corners with 6 Zn and 2 Mn. Through its 6 O, Mn shares faces with 2 Zn, edges with 4 Zn, and corners with 2 Zn and 6 Mn (Mn–O–Mn 140°).", "Another structure of this formula, one from the Materials Project in space group R-3, lies 88 meV per atom below the crystal. That structure has a formation energy of −1.822 eV per atom and 9.8 Å³ per atom, and is listed with 10 atoms in its primitive cell. On its own mesh of k-points, that structure's gap is 2.1 eV in r²SCAN+U (a full calculation may find another magnetic order, and a gap that differs by about 1 eV).", "Occupations of the d shells' natural orbitals, out of 1 for each spin, with U = 1.7 eV on Mn: Mn, majority 0.99 × 3, 0.48, 0.47 and minority 0.33, 0.31, 0.15, 0.14, 0.12.", "The band gap is indirect, from a point near k = (0.25, 0, 0.48) to the zone-boundary point k = (0.5, 0, 0.5). The least direct gap lies at a point near k = (0.38, 0, 0.45). Here k is in the reciprocal axes of the conventional cell."]}, "run_times": {"relaxation_and_ground_state": ["The learned potential PET-OMat, first guess at the structure, which DFT may not use (20 atoms): 7 s on 4 vCPUs (AMD EPYC).", "r²SCAN+U single point, 7 runs (20 atoms): from 20 s (96 k-points, spin-polarised, light settings) to 39 s (128 k-points, spin-polarised, light settings) on 4 vCPUs (Intel Xeon), summing to 3.4 min.", "r²SCAN+U single point, 20 runs (spin-polarised): from 7 s (20 atoms, 96 k-points, light settings) to 47 s (40 atoms, 108 k-points) on 16 vCPUs, summing to 7.3 min.", "r²SCAN+U relaxation, 3 runs (spin-polarised): from 15 s (20 atoms, 72 k-points, 5 steps) to 42 s (40 atoms, 36 k-points, 5 steps) on 16 vCPUs (Intel Xeon), summing to 76 s.", "r²SCAN+U single point with band energies, 3 runs (20 atoms, 216 k-points, spin-polarised): from 27 s (bands at 124 k-points) to 33 s (bands at 63 k-points) on 16 vCPUs (Intel Xeon), summing to 92 s.", "Together these used 2.9 vCPU-hours."]}}